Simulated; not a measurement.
{"formula": "Y6IrTe5", "space_group": "C2/m", "property": "relaxed structure and formation energy", "method": {"name": "r²SCAN+rVV10", "program": "our DFT code", "known_error": "On compounds with a large volume per atom in our tests, it missed measured formation enthalpies by 0.06 eV per atom and volumes by 1.7% on average. Its competing phases and elements may have used any of our builds. Put on one zero, their energies agreed within 0.13 meV per atom in nine of ten, but about one magnetic run in fifty ended in another state."}, "notes": ["A learned potential took the relaxation's first steps, and DFT finished it. No distortion of lower symmetry was looked for, except any that an order of spins or orbitals brings, so the crystal may be unstable against one.", "The values with spin–orbit coupling rest on a further run, with no atom moved and the spins started along c. All the others leave it out.", "The hull is built from a list of measured and predicted phases of these elements, in the same method. Most of those were relaxed by a learned potential and then loosely by DFT, which in a few left the potential's cell as it was.", "In our tests the cohesive energies of 22 transition metals missed by 0.4 eV per atom on average, and a compound carries its elements' errors in proportion.", "The states at the Fermi level are averaged over about 0.1 eV.", "A label such as Y1 counts that element's sites, in the structure's order.", "The formation energy is relative to hcp Y (ferromagnetic in r²SCAN+rVV10, unlike the real metal; the moments lower that metal by about 40 meV per Y atom), fcc Ir and trigonal Te.", "Our list of phases has no other structure of this formula, so none was compared."], "caution": "Some of these results are doubtful; see the notes after them.", "values": {"formation_energy_eV_per_atom": -1.528, "energy_above_hull_meV_per_atom": 0, "cohesive_energy_eV_per_atom": 5.38, "band_gap_eV": 0.0, "states_at_fermi_level_per_eV_per_atom": 0.45, "unenhanced_sommerfeld_coefficient_mJ_per_K2_per_mol_of_atoms": 1.07, "density_g_per_cm3": 6.47, "volume_Å3_per_atom": 29.16, "magnetic_order": "ferromagnetic", "kind_of_order_is_decided_in_this_method": false, "net_moment_μB_per_formula_unit": 0.92, "formation_energy_with_spin_orbit_eV_per_atom": -1.523, "band_gap_with_spin_orbit_eV": 0.0, "dimensions_of_bonding": 3, "is_polar": false, "nearest_neighbours_Å": {"Y–Ir": 2.72, "Y–Te": 3.1}, "neighbours": {"Y1": "1 Ir at 2.74 Å and 5 Te (2 at 3.12, 2 at 3.17 and 1 at 3.41 Å)", "Y2": "1 Ir at 2.72 Å and 5 Te at 3.10 to 3.32 Å", "Ir": "6 Y (4 at 2.72 and 2 at 2.74 Å) [octahedron]", "Te1": "6 Y (4 at 3.10 and 2 at 3.41 Å)", "Te2": "6 Y (2 at 3.11 and 4 at 3.12 Å)", "Te3": "6 Y (2 at 3.10, 2 at 3.17 and 2 at 3.32 Å)"}, "shortest_distances_of_other_pairs_Å": {"Y–Y": 3.83}, "lowest_mixture_of_other_formulas": [{"formula": "Y5Te6", "space_group": "C2/m", "share_of_atoms": 0.458, "formation_energy_eV_per_atom": -1.663, "structure_is_from": "Alexandria"}, {"formula": "Y5Ir2Te2", "space_group": "Cmce", "share_of_atoms": 0.375, "formation_energy_eV_per_atom": -1.178, "structure_is_from": "Alexandria"}, {"formula": "YTe", "space_group": "P6_3/mmc", "share_of_atoms": 0.167, "formation_energy_eV_per_atom": -1.578, "structure_is_by_analogy": true}], "energy_above_that_mixture_meV_per_atom": -61}, "structure": {"cell": {"a": 7.566, "b": 13.061, "c": 7.513, "beta": 109.52}, "sites": [["Y", "4i", 0.2156, 0, 0.7699], ["Y", "8j", 0.2197, 0.1475, 0.2219], ["Ir", "2a", 0, 0, 0], ["Te", "2d", 0, 0.5, 0.5], ["Te", "4g", 0, 0.3359, 0], ["Te", "4h", 0, 0.1796, 0.5]], "relaxed_in": "r²SCAN+rVV10", "before_relaxation": {"source": "a guess, made by putting other elements into another crystal's structure, and relaxing or resizing it with learned potentials", "space_group": "C2/m", "cell": {"a": 7.675, "b": 13.227, "c": 7.592, "beta": 109.56}, "sites": [["Y", "4i", 0.2118, 0, 0.7739], ["Y", "8j", 0.217, 0.1445, 0.2212], ["Ir", "2a", 0, 0, 0], ["Te", "2d", 0, 0.5, 0.5], ["Te", "4g", 0, 0.3351, 0], ["Te", "4h", 0, 0.1791, 0.5]]}}, "repeats": [{"of": "relaxation and ground state", "report": ["VASP relaxed Y₆IrTe₅ again in r²SCAN+rVV10, from our DFT code's structure but with its own starting spins, with VASP's own PAW files and energies of the elements. Our DFT code's values are in brackets.", "It has space group C2/m, with a = 7.575 Å (7.566 Å), b = 13.067 Å (13.061 Å), c = 7.526 Å (7.513 Å), β = 109.50° (109.52°), and no atom shifted by more than 0.006 Å within the cell.", "Formation energy: −1.525 eV per atom (−1.528).", "Volume: 29.26 Å³ per atom (29.16).", "Gap: 0.00 eV (0.00).", "Net moment: 0.87 μB per formula unit (0.92).", "Largest site moment: 0.05 μB (0.05).", "Magnetism: undecided, since no order with opposed spins was tried. The results here are for parallel spins, which make it ferromagnetic, with a net moment of 0.87 μB per formula unit (μ₀M = 0.029 T). The pairs that Te bridges at over 140° are Y–Te–Y at 6.16 to 6.83 Å (164 to 180°), all parallel. The moments within atomic spheres, whose radii are about 0.4 of each atom's shortest bond and so grow with it, are Y1 0.05, Y2 0.04, Ir −0.04 μB. DFT often gives a metal weak moments that the real one lacks, so these may not be real.", "This is the lowest state found from two collinear starts. On the structure relaxed from parallel spins, rougher runs with fewer k-points give the states these energies in meV per Y or Ir atom: parallel, 0; no moments, +2.0. With each relaxed and with the full k-points, the best other state lies 1.0 meV per Y or Ir atom higher."], "run_times": {"this_calculation": ["The learned potential PET-OMat, finite-difference Hessian to precondition DFT's relaxation, 3 runs (12 atoms): 9 to 11 s each on 4 vCPUs (AMD EPYC), summing to 29 s."]}}], "notes_on_the_results": {"notes": ["Through its 5 Te, each Y shares edges with 8 Y, and corners with 9 Y (Y–Te–Y 75 to 180°). That count leaves out Ir.", "The YTe in the mixture lies 35 meV per atom below a measured form, which is in space group Fm-3m (COD 9008769).", "The relaxed crystal is itself among the listed phases, one built by analogy with a form of Sm₆IrTe₅.", "The magnetic order is undecided, since the lowest states are too close to rank with confidence. DFT often gives a metal weak moments that the real one lacks, so this one's may not be real.", "Its states at the Fermi level have no value with spin–orbit coupling, since the ground state and the further runs with it and without it don't all have the same net moment, which may or may not be the coupling's doing."]}, "run_times": {"relaxation_and_ground_state": ["The learned potential PET-MAD, first guess at the structure, which DFT may not use (12 atoms): 21 s on 4 vCPUs (AMD EPYC).", "Our DFT code, r²SCAN+rVV10 single point (12 atoms, 3×3×3 k-mesh, spin-polarised): 12 s on 4 vCPUs (AMD EPYC).", "Our DFT code, r²SCAN+rVV10 single point, 12 runs: from 8 s (12 atoms, 96 k-points, light settings) to 45 s (24 atoms, 48 k-points, spin-polarised, light settings) on 16 vCPUs (AMD EPYC), summing to 3.5 min.", "Our DFT code, r²SCAN+rVV10 relaxation, 3 runs (12 atoms): from 16 s (5×5×5 k-mesh, 4 steps) to 30 s (5×5×5 k-mesh, spin-polarised, 5 steps) on 16 vCPUs (AMD EPYC), summing to 68 s.", "Our DFT code, r²SCAN+rVV10 single point with band energies (12 atoms, 294 k-points, bands at 211 k-points, spin-polarised): 85 s on 16 vCPUs (AMD EPYC).", "Our DFT code, r²SCAN+rVV10 single point with density of states (12 atoms, 4×4×4 k-mesh, 8×8×8 k-mesh for the density of states, spin-polarised): 26 s on 16 vCPUs (AMD EPYC).", "Our DFT code, r²SCAN+rVV10+SOC single point with density of states (12 atoms, 4×4×4 k-mesh, 8×8×8 k-mesh for the density of states): 98 s on 16 vCPUs (AMD EPYC).", "Together these used 2.2 vCPU-hours."]}}